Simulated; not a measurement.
{"formula": "CrTaNbO6", "space_group": "P4_2nm", "property": "orbital make-up of the electronic states", "method": {"name": "r²SCAN+U (U = 1 eV on Cr), with Löwdin's projections of the states", "program": "our DFT code", "known_error": "In our tests on eleven compounds of Cr to Ni, VASP's U, which acts on other orbitals than our DFT code's, gave the d states 1 to 9 points more of the valence edge, in one made the lowest empty state another band's, and moved the d states' centre up by up to 0.4 eV and the anion's p down by up to 0.6 in the five where those were compared, while another choice of orbitals often changes a share by 10 to 60% of itself."}, "notes": ["Our DFT code projects the states on free atoms' orbitals, made orthogonal by Löwdin's method, and our own script averages over energy, so counts and shares are approximate.", "A shell's centre is the mean energy of the middle 80% of its filled states, over all its element's atoms, and its marks are the means around their 10% and 90% points. Its count includes its share of the bonds, so a formally empty shell has one too.", "What a shell has below the lowest energy that is counted, as in the 2s bands of N, O and F, is left out, so its count can be short.", "Energies are from the valence-band top, and states are counted down to −12 eV. A shell may have gaps between its marks, so its centre is a mean and needn't be a level. Weight in a distant band can pull a mark far out, and the centre too.", "The U lowers the filled states of the shell that it acts on and raises the empty ones, so these figures depend on its size.", "The shares of the highest filled and the lowest empty state are means over any states that are degenerate with them. Those within 0.3 eV can differ, since a flatter band nearby can outweigh that state.", "The rest of the states lies in shells that aren't named, such as most elements' outer s, or in no orbital, as between the atoms. Most metals' empty p shells aren't projected on, so their neighbours' counts and shares take in part of that weight.", "These states are calculated without spin–orbit coupling, which would split Ta 5d.", "The remaining notes are on the crystal's structure and ground state.", "r²SCAN+U can choose the wrong magnetic order, or give one to a crystal that really has none."], "caution": "The crystal's structure or ground state is in some doubt; see the notes after the results.", "structure": {"cell": {"a": 4.692, "c": 9.154}, "sites": [["Cr", "2a", 0, 0, 0], ["Ta", "2a", 0, 0, 0.3391], ["Nb", "2a", 0, 0, 0.6646], ["O", "4c", 0.2031, 0.2031, 0.4954], ["O", "4c", 0.1969, 0.1969, 0.1686], ["O", "4c", 0.1995, 0.1995, 0.8368]], "relaxed_in": "r²SCAN+U (U = 1 eV on Cr)", "starting_structure": "a calculated one from the Alexandria database"}, "values": {"filled_shells": {"Cr 3d": {"electrons_per_atom": 4.1, "centre_eV": -4.12, "lower_mark_eV": -7.4, "upper_mark_eV": -2.2}, "Ta 5d": {"electrons_per_atom": 2.3, "centre_eV": -6.77, "lower_mark_eV": -8.2, "upper_mark_eV": -3.4}, "Nb 4d": {"electrons_per_atom": 2.7, "centre_eV": -5.5, "lower_mark_eV": -8.1, "upper_mark_eV": -0.3}, "O 2p": {"electrons_per_atom": 4.9, "centre_eV": -5.65, "lower_mark_eV": -7.8, "upper_mark_eV": -3.7}}, "shares_within_0.3_eV_of_the_valence_band_top_percent": {"Nb 4d": 61, "O 2p": 18, "Ta 5d": 11, "Cr 3d": 5, "the rest": 5}, "shares_within_0.3_eV_of_the_conduction_band_bottom_percent": {"Nb 4d": 50, "Ta 5d": 24, "Cr 3d": 15, "O 2p": 9, "the rest": 3}, "shares_of_the_highest_filled_state_percent": {"Nb 4d": 64, "O 2p": 19, "Ta 5d": 10, "Cr 3d": 2, "the rest": 4}, "shares_of_the_lowest_empty_state_percent": {"Nb 4d": 48, "Ta 5d": 28, "Cr 3d": 17, "O 2p": 5, "the rest": 2}}, "ground_state": {"method": "r²SCAN+U", "program": "our DFT code", "energy_above_hull_meV_per_atom": 16, "magnetic_order": "antiferromagnetic", "kind_of_order_is_decided_in_this_method": false}, "notes_on_the_results": {"notes": ["The remaining notes are on the crystal's structure and ground state.", "The electrons with a U may settle in several states, and this is the lowest that a search found in this cell.", "The ground state's band edges weren't searched for again with spin–orbit coupling, so its gap with that may be too wide.", "The crystal has moments on Nb, which has no U, and in our tests on such compounds so narrow a gap in r²SCAN+U was typically a seventh of HSE06's."]}, "run_times": {"this_property": ["Our DFT code, r²SCAN+U single point with density of states (36 atoms, 108 k-points, 432-point k-mesh for the density of states, spin-polarised): 4.5 min on 16 vCPUs (AMD EPYC)."]}}